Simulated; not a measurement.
{"formula": "RbSnIO6", "space_group": "P6_322", "property": "infrared spectrum", "method": {"name": "r²SCAN, from the harmonic vibrations at Γ and the Born charges", "program": "dft", "known_error": "In our tests of r²SCAN on 200 measured infrared and Raman lines of 41 crystals, half of the frequencies were within 1.6% and nine in ten within 7%, soft ones worst, but no intensity was compared with a measurement."}, "notes": ["By symmetry, the optical modes are 3A1 + 9E2, seen in Raman spectra alone; 5A2, seen in infrared spectra alone; 8E1, seen in both Raman and infrared spectra; and 5B1 + 4B2, seen in neither.", "Only a few kinds of bond are examined in naming a mode's motion, so it may also stretch others.", "The lines are at their harmonic, transverse frequencies. Stability away from Γ wasn't calculated. Intensities are areas, averaged over directions and for a mole of the formula as it's written. A relative one has the largest as 100, and is null where symmetry forbids the line. Brackets give the direction of the field that is absorbed. Only the main shares of the kinetic energy are given.", "The values leave out spin–orbit coupling.", "The remaining notes are on the crystal's structure and ground state.", "The gap in r²SCAN is typically 20 to 30% too narrow, by our tests."], "values": {"infrared_active_lines": 13, "strongest_line_cm-1": 540, "its_intensity_km_per_mol": 2431, "total_intensity_km_per_mol": 4345, "highest_polar_longitudinal_frequency_cm-1": 709, "lines": [{"frequency_cm-1": 33, "symmetry": "E2", "relative_intensity": null, "raman_active": true, "kinetic_energy": "I 37%, Sn 35%, O 28%"}, {"frequency_cm-1": 58, "symmetry": "B1", "relative_intensity": null, "raman_active": false, "kinetic_energy": "Sn 37%, I 35%, O 28%"}, {"frequency_cm-1": 66, "symmetry": "E2", "relative_intensity": null, "raman_active": true, "kinetic_energy": "Rb 100%"}, {"frequency_cm-1": 74, "symmetry": "E1 (⊥ c)", "relative_intensity": 2, "raman_active": true, "kinetic_energy": "Rb 80%"}, {"frequency_cm-1": 105, "symmetry": "A2 (∥ c)", "relative_intensity": 2, "raman_active": false, "kinetic_energy": "Rb 75%"}, {"frequency_cm-1": 120, "symmetry": "B2", "relative_intensity": null, "raman_active": false, "kinetic_energy": "Rb 100%"}, {"frequency_cm-1": 135, "symmetry": "B1", "relative_intensity": null, "raman_active": false, "kinetic_energy": "Sn 52%, I 34%"}, {"frequency_cm-1": 135, "symmetry": "A2 (∥ c)", "relative_intensity": 0, "raman_active": false, "kinetic_energy": "Sn 60%, I 27%"}, {"frequency_cm-1": 195, "symmetry": "E1 (⊥ c)", "relative_intensity": 2, "raman_active": true, "kinetic_energy": "O 96%"}, {"frequency_cm-1": 196, "symmetry": "E2", "relative_intensity": null, "raman_active": true, "kinetic_energy": "O 96%"}, {"frequency_cm-1": 248, "symmetry": "A2 (∥ c)", "relative_intensity": 0, "raman_active": false, "kinetic_energy": "O 85%"}, {"frequency_cm-1": 248, "symmetry": "B1", "relative_intensity": null, "raman_active": false, "kinetic_energy": "O 88%"}, {"frequency_cm-1": 278, "symmetry": "B2", "relative_intensity": null, "raman_active": false, "kinetic_energy": "O 100%"}, {"frequency_cm-1": 280, "symmetry": "A1", "relative_intensity": null, "raman_active": true, "kinetic_energy": "O 100%"}, {"frequency_cm-1": 281, "symmetry": "E1 (⊥ c)", "relative_intensity": 24, "raman_active": true, "kinetic_energy": "Sn 50%, O 41%"}, {"frequency_cm-1": 281, "symmetry": "E2", "relative_intensity": null, "raman_active": true, "kinetic_energy": "Sn 49%, O 42%"}, {"frequency_cm-1": 344, "symmetry": "E2", "relative_intensity": null, "raman_active": true, "kinetic_energy": "O 59%, I 32%"}, {"frequency_cm-1": 344, "symmetry": "E1 (⊥ c)", "relative_intensity": 10, "raman_active": true, "kinetic_energy": "O 59%, I 32%"}, {"frequency_cm-1": 461, "symmetry": "E1 (⊥ c)", "relative_intensity": 6, "raman_active": true, "kinetic_energy": "O 95%"}, {"frequency_cm-1": 462, "symmetry": "E2", "relative_intensity": null, "raman_active": true, "kinetic_energy": "O 95%"}, {"frequency_cm-1": 539, "symmetry": "E2", "relative_intensity": null, "raman_active": true, "kinetic_energy": "O 86%"}, {"frequency_cm-1": 540, "symmetry": "E1 (⊥ c)", "relative_intensity": 100, "raman_active": true, "kinetic_energy": "O 86%"}, {"frequency_cm-1": 573, "symmetry": "A2 (∥ c)", "relative_intensity": 5, "raman_active": false, "kinetic_energy": "O 89%"}, {"frequency_cm-1": 583, "symmetry": "B1", "relative_intensity": null, "raman_active": false, "kinetic_energy": "O 93%"}, {"frequency_cm-1": 595, "symmetry": "E2", "relative_intensity": null, "raman_active": true, "kinetic_energy": "O 100%", "motion": "stretches I–O"}, {"frequency_cm-1": 596, "symmetry": "E1 (⊥ c)", "relative_intensity": 0, "raman_active": true, "kinetic_energy": "O 99%", "motion": "stretches I–O"}, {"frequency_cm-1": 627, "symmetry": "A1", "relative_intensity": null, "raman_active": true, "kinetic_energy": "O 100%"}, {"frequency_cm-1": 627, "symmetry": "B2", "relative_intensity": null, "raman_active": false, "kinetic_energy": "O 100%"}, {"frequency_cm-1": 657, "symmetry": "A2 (∥ c)", "relative_intensity": 16, "raman_active": false, "kinetic_energy": "O 80%, I 19%", "motion": "stretches I–O"}, {"frequency_cm-1": 666, "symmetry": "E1 (⊥ c)", "relative_intensity": 11, "raman_active": true, "kinetic_energy": "O 95%", "motion": "stretches I–O"}, {"frequency_cm-1": 667, "symmetry": "E2", "relative_intensity": null, "raman_active": true, "kinetic_energy": "O 94%", "motion": "stretches I–O"}, {"frequency_cm-1": 685, "symmetry": "A1", "relative_intensity": null, "raman_active": true, "kinetic_energy": "O 100%", "motion": "stretches I–O"}, {"frequency_cm-1": 685, "symmetry": "B2", "relative_intensity": null, "raman_active": false, "kinetic_energy": "O 100%", "motion": "stretches I–O"}, {"frequency_cm-1": 702, "symmetry": "B1", "relative_intensity": null, "raman_active": false, "kinetic_energy": "O 77%, I 20%", "motion": "stretches I–O"}]}, "structure": {"cell": {"a": 5.306, "c": 12.652}, "sites": [["Rb", "2a", 0, 0, 0], ["Sn", "2c", "1/3", "2/3", 0.25], ["I", "2d", "1/3", "2/3", 0.75], ["O", "12i", 0.0254, 0.3944, 0.8364]], "relaxed_in": "r²SCAN", "starting_structure": "a calculated one from the Materials Project"}, "ground_state": {"method": "r²SCAN", "program": "dft", "energy_above_hull_meV_per_atom": 38, "magnetic_order": "none"}, "notes_on_the_results": {"notes": ["The Born charges, as means over directions and each element's atoms, are 1.31 for Rb, 3.68 for Sn, 4.71 for I and −1.62 for O. A line's dipole needn't follow from the mean Born charges, since their principal values run from 1.11 to 1.70 for Rb, from 1.81 to 4.61 for Sn, from 2.89 to 5.62 for I and from −2.53 to −0.94 for O."]}, "run_times": {"this_property": ["r²SCAN DFPT Γ-point phonons, permittivity and Born charges with their ground state (18 atoms, 50 k-points, further k-points of its own for the field's response): 4.4 min on 4 vCPUs (AMD EPYC 7R13)."]}}